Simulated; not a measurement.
{"step": "WO2Cl2* + Al* → WO2Cl* + AlCl*", "face": "W(110)", "about": "Part of a network of reactions for the thermal atomic layer deposition of W on itself. The slab was cut from the crystal at rev-vdW-DF2's lattice (a = 3.172 Å), and is 6.7 Å thick, with its lowest 50% of atoms held. In rev-vdW-DF2's tests of this slab with Cl, CO and an adatom, a finer k-mesh than the energies' moved an energy of adsorption by up to 0.04 eV (2.1%), a wider cell (where the site was the same) by 0.010 eV (0.5%), and more held layers by 0.02 eV (0.8%), where the percentages are of those energies' mean size.", "method": "Plane-wave PAW DFT in our DFT code. rev-vdW-DF2 made the structures and vibrations, from starts that learned potentials proposed, and r²SCAN+rVV10, optB88-vdW and RPBE are single points on those structures. optB88-vdW is close kin to rev-vdW-DF2, so their agreement shows little, and RPBE has no dispersion, so it binds large fragments too weakly. A star marks what is adsorbed. Each fragment is alone in its cell on a clean face, where a film that grows is crowded and rough. Energies are electronic, with no zero-point energy unless they say so. The slab is W64, with its lowest 32 atoms held, in a cell of 1.14 nm² by 25 Å, with a dipole correction. Its k-mesh is 3×3 for structures and 3×3 for energies, which are extrapolated from a Gaussian smearing of 0.2 eV. Each energy had a search for lower electronic states. rev-vdW-DF2's also tested for a magnet, and the other methods have spin only where it found one. Wavenumbers are with the slab held still, so by the reduced mass the stretch of a bond to one of its atoms is too low, by up to about half where that atom is much the lighter. Reactants and products are each at their lowest found, and apart, from runs that aren't among those timed here. For a metal complex that any cycle doses, a whole silane, H2, O2, O3 and N2O, that is only among the forms in which it lands from the gas. Atoms count as bonded within 1.22 times the sum of their covalent radii plus 0.1 Å, and hollows of different stacking aren't told apart.", "search": "The learned potential PET-MAD began 18 scans and 40 guesses with the bonds half made, and refined the lowest, which it also tried at 24 other places. Another learned potential climbed from 32 copies of the lowest tops. DFT tried 4 of the lowest paths, and a lower one may exist. Moves between sites and conformers are taken to be faster than the step. One calculator jumped between all these structures, which is the likely cause of any warning on its trajectory's energy.", "known_errors": ["Against 15 barriers of small molecules on Ru, Rh, Ir and NiAl, derived from measurements (three are those of functionals that match molecular beams, one of them RPBE), the mean absolute error was 0.41 eV (46% of the mean size) in rev-vdW-DF2, 0.50 (55%) in r²SCAN+rVV10, 0.35 (39%) in optB88-vdW and 0.16 (18%) in RPBE. On average rev-vdW-DF2 put the 7 from the gas 0.56 eV (77%) too low, the 5 splittings on the surface 0.29 eV (31%) too low and the 3 recombinations 0.28 eV (22%) too high. In rev-vdW-DF2, 29 differences between them of over 0.2 eV (0.87 on average) were 58% off, and 86% had the right sign. So rev-vdW-DF2 missed our pass mark (0.2 eV and 25%, with differences under 50% off and 85% right in sign). RPBE met it. Trends between faces are barely tested. No measured case had a halogen, a precursor or a large ligand, or was on Mo or a silicide.", "In all 26 whole reactions that were checked against tabulated enthalpies (of metal halides, carbonyls and RuO₄), all four methods put the way from the gaseous precursor to the film too far uphill, by a mean 1.6 to 1.9 eV a molecule (47% to 57% of the mean size). Their spread doesn't show this error, and how it's shared among the steps is unknown.", "A random 162 steps were searched again on PET-MAD alone, about three times as hard and from another seed. In rev-vdW-DF2 its top was over 0.1 eV lower (about 14% of a typical barrier) in 24, and that much higher in 11. Only 10 of the lower ones were converged saddles that lead to the products, and those were at most 0.5 eV lower.", "As a test of the program alone, VASP made r²SCAN+rVV10 single points on the same structures for 1099 steps of smaller fragments without spin. Its barriers differed from our DFT code's by a mean 0.004 eV (0.6% of their mean size), and by at most 0.03."], "outcome": "The top is a saddle that was converged on DFT's forces, with a negative curvature along its mode. DFT relaxations from its two sides gave the structures before and after it. Those could stop at 0.05 eV/Å, so either may be a shelf and no true minimum. The W–Cl distance is already 3.11 Å in the minimum before this saddle, which is past what counts as a bond. DFT also followed that first stretch, and its top lies 0.27 eV lower in rev-vdW-DF2.", "top_above_the_reactants_eV": {"rev-vdW-DF2": 0.21, "r²SCAN+rVV10": 0.35, "optB88-vdW": 0.24, "RPBE": 0.12, "range": "0.23 eV, 100% of their mean size (0.14 eV without RPBE)"}, "reaction_energy_eV": {"rev-vdW-DF2": -0.51, "r²SCAN+rVV10": -0.58, "optB88-vdW": -0.53, "RPBE": -1.03, "range": "0.52 eV, 78% of their mean size (0.07 eV without RPBE)", "signs": "agree"}, "rates": {"about": "By transition-state theory, at kT/h over the highest in free energy of the top and the two sides, with no tunnelling, diffusion or count of equivalent paths. Where two fragments meet, a constant is per site, and is to be multiplied by both coverages. The adsorbate's atoms vibrate harmonically on a rigid slab, with imaginary modes and those under 50 cm⁻¹ raised to that, which understates the entropy of what is loosely bound.", "°C": [200, 300, 400], "forward": {"rev-vdW-DF2_zero_point_change_to_the_top_eV": -0.01, "rev-vdW-DF2_prefactor_over_the_top_at_300_°C_per_s": "6.8e+12", "log10_rate_constant_per_s": {"rev-vdW-DF2": [10.7, 11.1, 11.4], "r²SCAN+rVV10": [9.2, 9.9, 10.3], "optB88-vdW": [10.4, 10.9, 11.2], "RPBE": [11.7, 11.9, 12.1], "range": [2.5, 2.0, 1.8], "range_without_RPBE": [1.5, 1.2, 1.1]}}, "backward": {"rev-vdW-DF2_zero_point_change_to_the_top_eV": 0.0, "rev-vdW-DF2_prefactor_over_the_top_at_300_°C_per_s": "9.4e+11", "log10_rate_constant_per_s": {"rev-vdW-DF2": [4.3, 5.7, 6.6], "r²SCAN+rVV10": [2.1, 3.8, 5.0], "optB88-vdW": [3.9, 5.3, 6.3], "RPBE": [-0.3, 1.9, 3.4], "range": [4.6, 3.8, 3.2], "range_without_RPBE": [2.2, 1.9, 1.6]}}}, "in_rev-vdW-DF2": {"apart": {"WO2Cl2*": "W to 3 W; Cl to 1 W; Cl to 2 W; O to 1 W (×2)", "Al*": "Al to 4 W", "AlCl*": "Al to 4 W", "WO2Cl*": "W to 4 W; O to 1 W; O to 3 W"}, "along_the_path": {"before": {"eV_against_the_top_on_the_structures_mesh": -0.31, "parting_W1–Cl3_Å": 3.11, "forming_Cl3–Al6_Å": 3.53, "bonded": "W to 4 W; Cl to 1 W; Cl to 3 W; O to 1 W (×2); Al to 4 W"}, "top": {"eV_against_the_top_on_the_structures_mesh": 0.0, "parting_W1–Cl3_Å": 4.16, "forming_Cl3–Al6_Å": 2.5, "bonded": "W to 4 W; Cl to 1 W; Cl to 2 W; O to 1 W (×2); Al to 4 W"}, "after": {"eV_against_the_top_on_the_structures_mesh": -0.1, "parting_W1–Cl3_Å": 4.46, "forming_Cl3–Al6_Å": 2.22, "bonded": "W to 4 W; Cl to 1 W (×2); O to 1 W (×2); Al to 4 W"}}, "at_the_top": {"bonds_to_the_slab_Å": {"W1–W(s)": [2.67, 2.69, 2.85, 3.13], "Cl2–W(s)": [2.67], "Cl3–W(s)": [2.6, 2.85], "O4–W(s)": [1.99], "O5–W(s)": [2.04], "Al6–W(s)": [2.56, 2.69, 2.92, 3.1]}, "own_bonds_Å": {"W1–Cl2": 2.4, "W1–O4": 1.85, "W1–O5": 1.85, "Cl3–Al6": 2.5}, "bader_charge_e": -1.17, "bader_charges_e": {"W1": 1.36, "Cl2": -0.59, "Cl3": -0.71, "O4": -0.97, "O5": -1.02, "Al6": 0.77}, "work_function_eV": {"clean": 5.02, "with_it": 4.72}, "d_band_centre_of_the_bonded_atoms_when_clean_eV": 0.0, "largest_move_of_a_slab_atom_Å": 0.23, "wavenumbers_cm-1": "73i 67 69 80 91 95 125 163 172 188 233 258 273 299 383 467 674 698", "structure_Å": "W1 0.00 0.00 2.12; Cl2 -2.08 1.01 2.76; Cl3 -1.74 -3.77 2.34; O4 0.92 1.61 2.09; O5 1.42 -1.18 2.23; Al6 -3.86 -5.06 2.03; W(s) -1.02 -1.17 -0.08; W(s) -1.97 1.39 0.12; W(s) 1.73 -1.24 0.22; W(s) 0.86 1.51 0.10; W(s) -2.82 -3.68 -0.02; W(s) -0.09 -3.81 0.02; W(s) -5.58 -3.76 0.07; W(s) -4.67 -6.36 -0.02; W(s) -1.95 -6.40 0.00"}}, "doubts": ["Some of these results are doubtful; see the notes after them."], "notes_on_the_results": {"doubts": ["WO2Cl2* has a pose 0.30 eV lower in rev-vdW-DF2 that counts as broken, though its W–Cl distance is only 3.27 Å, so its energy depends on where a bond is taken to end."]}, "run_times": ["a search for a fragment's poses with the learned potential PET-MAD (69 atoms): 701 s on 16 vCPUs (Intel Xeon).", "a search for a step's saddles with the learned potential PET-MAD (70 atoms): 1,013 s on 16 vCPUs (AMD EPYC).", "rev-vdW-DF2 search for a saddle and its ends in our DFT code, with the learned potential PET-MAD choosing the steps, 3 runs (70 atoms): 1,132 to 3,999 s each on 16 vCPUs (Intel Xeon).", "rev-vdW-DF2 relaxation of a slab in our DFT code (64 atoms): 78 s on 16 vCPUs (Intel Xeon).", "rev-vdW-DF2 single point on a slab in our DFT code, with a search for lower electronic states, 3 runs (64 to 70 atoms): 122 to 1,034 s each on 16 vCPUs (AMD EPYC, Intel Xeon).", "r²SCAN+rVV10 single point on a slab in our DFT code, with a search for lower electronic states, 2 runs (64 to 70 atoms): 151 to 314 s each on 16 vCPUs (AMD EPYC, Intel Xeon).", "optB88-vdW single point on a slab in our DFT code, with a search for lower electronic states, 2 runs (64 to 70 atoms): 45 to 56 s each on 16 vCPUs (AMD EPYC).", "RPBE single point on a slab in our DFT code, with a search for lower electronic states, 2 runs (64 to 70 atoms): 29 to 93 s each on 16 vCPUs (AMD EPYC, Intel Xeon).", "searches for saddles and their ends with a learned potential, and not DFT (70 atoms): 23 s on one shared H100.", "rev-vdW-DF2 force constants of an adsorbate by finite differences in our DFT code (70 atoms): 1,265 s on 16 vCPUs (Intel Xeon)."]}